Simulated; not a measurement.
{"material": "amorphous SiO₂/largely crystalline HfO₂ with an oxide layer of 75% La and 25% Sm", "family": "dipole layers between amorphous silica and largely crystalline hafnia", "design": {"dopant": "La", "codopant": "Sm", "share": 25}, "added_cations_1e14_per_cm2": {"La": 5.44, "Sm": 1.81}, "method": "Learned potentials made this structure. NEP89 quenched the two films, and PET-MAD relaxed them, and then, with every mass set to 25 u, melted the middle of the stack at 5000 K, held it at 3200 K for 4.5 ps, cooled it to 1400 K in 9 ps and then to 100 K, and relaxed it. r²SCAN in our DFT code at 500 eV (PAW, Γ point, dipole correction) then relaxed it for up to 12 steps, towards 0.12 eV/Å. Atoms tagged 0 stayed where the potentials put them, and those tagged 2 moved as one body. The undoped stacks' and crystalline oxides' values were calculated beforehand in our DFT code, with the same PAW files. A threshold shift is the vacuum step of a blank, which is the same stack with a layer of HfO₂, less this stack's. The learned potential is poor for open 4f shells, so it melted Y in place of Sm, and only the DFT relaxation tells the two apart. There Sm is trivalent, with its 4f electrons held in the core, so their levels are left out of the gap.", "check_against_measurements": "This method missed its check: for six elements, differences between mean shifts were 0.32 V off, where 0.25 was allowed and predicting no change gives 0.44. That supports a large change's direction, and not its size. The other quantities are unchecked. No measured shift was compared for Sm.", "limits": "There is no silicon channel, gate metal or fixed charge, and the layer was put at the interface by hand. The potentials have no explicit long-range electrostatics. PET-MAD's energies favour large dipoles more than r²SCAN's do, so it probably exaggerates differences between layers. The slab's free faces can set its gap. The melt's height is fixed by an assumed volume for each oxide, which the added thickness mostly repeats.", "note": "This is one small glass. Its step scatters from glass to glass by 0.6 to 1.2 V, depending on the layer, so only the mean of many is a prediction. A state's shares are as our DFT code divides it among the atoms, and another division would give other shares.", "caution": "Some of these results are doubtful; see the notes after them.", "zero_of_the_shifts": "The blank only adds HfO₂ to HfO₂, which should shift nothing, yet its vacuum step lies 0.26 ± 0.05 V from that of the stack with no layer, for an unknown cause. So the zero of these shifts is unsure by about that much, and those from the blank were mostly more negative than the measured ones.", "threshold_shift_of_all_cells_V": {"mean": -0.629, "standard_error": 0.072, "cells": 127, "mean_from_the_stack_with_no_layer": -0.373}, "r2SCAN": {"vacuum_step_hafnia_less_silica_eV": -2.152, "slab_gap_eV": 3.793, "highest_filled_state_shares": {"O": 0.94, "Si": 0.03, "Hf": 0.0, "La": 0.01, "Sm": 0.02}, "lowest_empty_state_shares": {"O": 0.39, "Si": 0.0, "Hf": 0.6, "La": 0.0, "Sm": 0.0}, "threshold_shift_V": 0.77, "largest_force_left_eV_per_angstrom": 0.098, "dopants": {"La": {"effective_coordination_number": 5.87, "oxygen_bond_angstrom": 2.433, "share_of_its_oxygens_on_Si": 0.5, "share_of_its_oxygens_on_Hf": 0.54}, "Sm": {"effective_coordination_number": 4.97, "oxygen_bond_angstrom": 2.264, "share_of_its_oxygens_on_Si": 0.6, "share_of_its_oxygens_on_Hf": 0.3}}, "Si_O_Si_bridges": 40, "oxygens_on_one_Si": 16, "O_O_bonds": 0}, "structure_from_the_learned_potentials": {"cell_angstrom": [10.5, 10.5, 29.0], "elements": "O O O O O O O O Si O Si O O O Si O Si O O Si O Si O O Si Si Si O O O Si O O O Si O Si O O O Si O O O O O O O O Si Si Si Si O Si O O O O Si O O Si O Si O Si O O O Si Si Hf O O Hf Hf O O O O Hf O O O O O Hf O Hf O O O O Hf O O Hf O Hf O Hf O O O O O O Hf O O O O Hf Hf Hf O Hf O O Hf O O O Hf O Hf O O O Hf Hf O O Hf O Hf O O O Hf O Hf O La O Sm O O O O La La La O O La O Sm O La O O O", "tags": "00101010110110110010100000011110010101010110100010100010111100111010101121212222121221211112112121121212221122221211212211212212212211211112121111111111111111111111", "positions_angstrom": [[5.346, 7.885, 5.447], [6.791, 5.822, 5.848], [7.865, 9.564, 10.396], [0.037, 2.566, 6.663], [7.913, 6.826, 11.61], [3.437, 4.273, 8.082], [0.603, 4.713, 12.2], [1.665, 0.792, 5.695], [3.397, 9.095, 16.48], [7.865, 1.681, 10.352], [1.586, 2.216, 6.457], [8.058, 3.989, 11.901], [1.758, 1.083, 10.539], [2.336, 8.826, 7.193], [8.291, 0.359, 9.455], [1.707, 3.665, 9.831], [7.77, 0.373, 6.296], [4.191, 5.452, 5.824], [7.184, 5.017, 9.751], [1.474, 7.513, 7.67], [5.884, 5.299, 12.236], [8.383, 5.905, 6.117], [7.542, 0.557, 7.891], [5.347, 9.317, 7.644], [9.937, 8.491, 5.907], [5.214, 8.133, 8.758], [2.143, 9.734, 5.832], [2.847, 6.968, 11.477], [0.73, 2.479, 18.015], [3.844, 8.431, 9.56], [0.593, 10.467, 10.735], [5.153, 6.782, 7.843], [8.458, 3.424, 7.982], [3.094, 2.225, 12.585], [2.932, 2.97, 8.897], [4.042, 0.07, 11.488], [5.375, 6.476, 6.246], [6.422, 8.673, 12.544], [8.534, 5.994, 7.742], [1.411, 9.077, 10.539], [9.028, 3.075, 6.484], [6.012, 1.156, 13.855], [9.832, 4.849, 9.798], [8.937, 9.77, 5.997], [1.278, 7.54, 13.481], [9.098, 7.178, 5.37], [3.725, 9.862, 5.391], [1.899, 6.135, 6.89], [9.934, 0.212, 9.546], [8.52, 4.809, 8.853], [7.138, 8.31, 11.148], [2.922, 4.879, 6.651], [5.168, 9.394, 6.015], [10.449, 7.977, 7.362], [7.49, 1.673, 14.264], [0.84, 8.941, 5.128], [6.266, 7.782, 9.901], [10.163, 2.622, 11.18], [0.102, 10.431, 12.257], [0.415, 4.037, 10.732], [6.382, 10.398, 5.582], [2.355, 1.893, 7.844], [2.479, 7.925, 10.243], [3.938, 2.32, 9.984], [8.605, 2.468, 11.574], [8.192, 1.866, 5.788], [3.223, 1.385, 11.154], [2.261, 3.598, 5.859], [1.688, 7.022, 9.171], [8.988, 4.465, 5.633], [2.717, 6.897, 13.084], [7.233, 5.297, 11.339], [3.958, 2.493, 23.447], [8.252, 1.911, 17.894], [2.669, 4.246, 23.817], [5.588, 7.752, 18.459], [1.292, 4.245, 22.347], [0.17, 9.495, 22.05], [7.95, 5.988, 21.856], [7.944, 9.49, 21.856], [2.482, 9.325, 15.164], [3.954, 9.493, 23.447], [9.651, 3.396, 16.118], [5.423, 5.994, 22.049], [5.108, 7.743, 23.868], [7.074, 8.716, 17.314], [2.696, 9.493, 21.864], [5.252, 2.992, 19.493], [9.928, 9.874, 17.76], [0.189, 4.569, 17.406], [4.082, 4.574, 19.746], [7.914, 7.742, 23.808], [5.732, 3.004, 17.643], [5.137, 5.259, 15.299], [1.291, 7.746, 22.349], [1.334, 8.089, 20.165], [2.663, 0.743, 23.818], [3.104, 9.403, 19.674], [3.822, 7.475, 19.582], [3.96, 5.993, 23.445], [9.541, 6.176, 17.086], [6.543, 4.244, 22.342], [1.477, 0.415, 20.163], [10.355, 7.746, 23.872], [5.11, 4.244, 23.869], [2.666, 7.746, 23.82], [6.581, 1.422, 19.956], [9.196, 4.356, 19.042], [9.203, 9.493, 23.44], [2.7, 5.997, 21.863], [0.172, 2.495, 22.051], [5.419, 9.495, 22.052], [1.383, 4.227, 20.225], [9.205, 2.494, 23.44], [9.846, 1.42, 16.704], [3.146, 5.267, 15.814], [5.106, 0.744, 23.871], [1.92, 2.328, 19.612], [7.913, 0.746, 23.804], [10.353, 0.744, 23.868], [8.957, 8.13, 17.094], [4.666, 10.076, 16.131], [7.916, 4.246, 23.817], [9.162, 7.783, 19.278], [6.536, 0.745, 22.339], [7.947, 2.502, 21.856], [10.187, 9.5, 19.779], [0.175, 5.996, 22.056], [10.357, 4.242, 23.87], [9.413, 0.78, 20.164], [1.29, 0.745, 22.347], [9.204, 5.992, 23.442], [6.82, 6.107, 18.119], [8.162, 0.866, 15.505], [6.539, 7.745, 22.338], [6.592, 7.489, 20.221], [2.669, 5.836, 19.702], [2.511, 9.509, 17.806], [2.139, 5.326, 17.779], [2.698, 2.491, 21.865], [8.019, 6.035, 19.706], [5.42, 2.495, 22.051], [8.393, 2.433, 19.786], [6.872, 4.169, 20.228], [4.918, 3.461, 13.642], [2.91, 5.401, 13.714], [6.059, 6.793, 13.855], [4.023, 7.668, 13.684], [3.687, 1.72, 19.176], [5.005, 9.629, 18.994], [7.819, 6.155, 14.858], [4.478, 9.981, 13.578], [6.253, 0.56, 17.474], [7.323, 4.46, 16.507], [1.038, 5.049, 15.492], [4.056, 7.581, 16.788], [1.27, 3.034, 13.936], [8.499, 1.68, 12.983], [0.561, 9.602, 14.191], [7.107, 3.211, 14.612], [9.942, 6.18, 14.111], [3.187, 3.379, 15.346], [0.536, 1.124, 15.135], [9.636, 8.356, 15.244]]}, "structure_after_r2SCAN": {"cell_angstrom": [10.5, 10.5, 29.0], "elements": "O O O O O O O O Si O Si O O O Si O Si O O Si O Si O O Si Si Si O O O Si O O O Si O Si O O O Si O O O O O O O O Si Si Si Si O Si O O O O Si O O Si O Si O Si O O O Si Si Hf O O Hf Hf O O O O Hf O O O O O Hf O Hf O O O O Hf O O Hf O Hf O Hf O O O O O O Hf O O O O Hf Hf Hf O Hf O O Hf O O O Hf O Hf O O O Hf Hf O O Hf O Hf O O O Hf O Hf O La O Sm O O O O La La La O O La O Sm O La O O O", "tags": "00101010110110110010100000011110010101010110100010100010111100111010101121212222121221211112112121121212221122221211212211212212212211211112121111111111111111111111", "positions_angstrom": [[5.346, 7.885, 5.447], [6.791, 5.822, 5.848], [8.0, 9.529, 10.263], [0.037, 2.566, 6.663], [7.934, 6.842, 11.588], [3.437, 4.273, 8.082], [0.624, 4.787, 12.139], [1.665, 0.792, 5.695], [3.474, 9.306, 16.325], [7.913, 1.66, 10.33], [1.586, 2.216, 6.457], [8.085, 3.999, 11.841], [1.77, 1.127, 10.521], [2.336, 8.826, 7.193], [8.35, 0.377, 9.383], [1.731, 3.701, 9.818], [7.77, 0.373, 6.296], [4.191, 5.452, 5.824], [7.17, 5.028, 9.722], [1.474, 7.513, 7.67], [5.915, 5.327, 12.196], [8.383, 5.905, 6.117], [7.542, 0.557, 7.891], [5.347, 9.317, 7.644], [9.937, 8.491, 5.907], [5.214, 8.133, 8.758], [2.143, 9.734, 5.832], [2.903, 6.987, 11.401], [0.837, 2.725, 17.865], [3.835, 8.451, 9.504], [0.595, 10.506, 10.596], [5.153, 6.782, 7.843], [8.458, 3.424, 7.982], [3.181, 2.156, 12.582], [2.932, 2.97, 8.897], [4.048, 0.034, 11.358], [5.375, 6.476, 6.246], [6.561, 8.83, 12.457], [8.534, 5.994, 7.742], [1.436, 9.122, 10.477], [9.028, 3.075, 6.484], [6.101, 1.267, 13.8], [9.843, 4.896, 9.77], [8.937, 9.77, 5.997], [1.379, 7.624, 13.402], [9.098, 7.178, 5.37], [3.725, 9.862, 5.391], [1.899, 6.135, 6.89], [9.996, 0.28, 9.37], [8.52, 4.809, 8.853], [7.224, 8.361, 11.073], [2.922, 4.879, 6.651], [5.168, 9.394, 6.015], [10.449, 7.977, 7.362], [7.579, 1.788, 14.194], [0.84, 8.941, 5.128], [6.265, 7.814, 9.909], [10.206, 2.668, 11.113], [-0.057, 10.444, 12.044], [0.434, 4.086, 10.685], [6.382, 10.398, 5.582], [2.355, 1.893, 7.844], [2.486, 7.953, 10.195], [3.96, 2.341, 9.971], [8.662, 2.485, 11.514], [8.192, 1.866, 5.788], [3.252, 1.379, 11.111], [2.261, 3.598, 5.859], [1.662, 7.028, 9.172], [8.988, 4.465, 5.633], [2.811, 6.972, 13.002], [7.254, 5.306, 11.301], [4.06, 2.794, 23.233], [8.32, 2.259, 17.69], [2.771, 4.547, 23.603], [5.696, 8.011, 18.265], [1.394, 4.546, 22.133], [0.272, 9.796, 21.836], [8.052, 6.289, 21.642], [8.046, 9.791, 21.642], [2.583, 9.507, 14.998], [4.056, 9.794, 23.234], [9.799, 3.632, 15.94], [5.525, 6.295, 21.835], [5.211, 8.044, 23.654], [7.153, 8.985, 17.119], [2.798, 9.794, 21.65], [5.344, 3.228, 19.341], [10.007, 10.109, 17.541], [0.323, 4.812, 17.249], [4.153, 4.808, 19.571], [8.016, 8.043, 23.594], [5.767, 3.213, 17.492], [5.247, 5.378, 15.251], [1.394, 8.047, 22.135], [1.444, 8.374, 19.973], [2.766, 1.044, 23.605], [3.238, 9.704, 19.488], [3.937, 7.76, 19.411], [4.062, 6.294, 23.231], [9.728, 6.442, 17.034], [6.645, 4.545, 22.128], [1.577, 0.717, 19.965], [10.457, 8.047, 23.658], [5.212, 4.544, 23.656], [2.768, 8.047, 23.606], [6.689, 1.679, 19.793], [9.295, 4.605, 18.888], [9.305, 9.794, 23.226], [2.802, 6.298, 21.65], [0.274, 2.796, 21.837], [5.521, 9.796, 21.838], [1.472, 4.529, 20.025], [9.307, 2.795, 23.226], [9.949, 1.651, 16.583], [3.266, 5.438, 15.712], [5.208, 1.045, 23.658], [2.055, 2.617, 19.437], [8.015, 1.047, 23.591], [10.455, 1.045, 23.655], [9.019, 8.342, 16.918], [4.73, 10.301, 15.994], [8.018, 4.547, 23.604], [9.261, 8.077, 19.136], [6.638, 1.046, 22.126], [8.049, 2.803, 21.643], [10.315, 9.773, 19.552], [0.277, 6.297, 21.842], [10.459, 4.543, 23.657], [9.531, 1.063, 19.915], [1.392, 1.046, 22.133], [9.306, 6.293, 23.229], [6.998, 6.422, 17.898], [8.272, 1.002, 15.432], [6.641, 8.046, 22.125], [6.701, 7.756, 20.022], [2.785, 6.126, 19.511], [2.583, 9.726, 17.647], [2.272, 5.561, 17.617], [2.8, 2.792, 21.651], [8.156, 6.323, 19.503], [5.522, 2.796, 21.837], [8.504, 2.712, 19.591], [6.952, 4.455, 20.013], [4.988, 3.543, 13.609], [3.039, 5.468, 13.602], [6.198, 6.926, 13.79], [4.086, 7.77, 13.606], [3.802, 1.917, 19.051], [5.122, 9.89, 18.805], [7.975, 6.248, 14.845], [4.571, 10.091, 13.452], [6.339, 0.802, 17.29], [7.454, 4.591, 16.438], [1.165, 5.269, 15.359], [4.164, 7.808, 16.649], [1.383, 3.212, 13.902], [8.591, 1.737, 12.937], [0.577, 9.774, 14.031], [7.193, 3.322, 14.54], [10.023, 6.3, 13.937], [3.27, 3.532, 15.319], [0.61, 1.33, 15.024], [9.625, 8.49, 15.061]]}, "notes_on_the_results": {"known_limit": "Where our DFT code holds a lanthanide's 4f shell in the core, it uses pslibrary's PAW files with an added f projector. That projector was set by agreement with VASP, so a repeat in VASP isn't wholly independent. "}, "run_times": ["melt and quench of 2 cells with the learned potential PET-MAD, 64 runs (164 atoms): 2,258 to 6,462 s each on 4 vCPUs (AMD EPYC, Intel Xeon).", "r²SCAN relaxation in our DFT code, 128 runs (164 atoms): 135 to 974 s each on 16 vCPUs (AMD EPYC, Intel Xeon).", "HSE06 single point in our DFT code, 4 runs (164 atoms): 419 to 680 s each on 16 vCPUs (AMD EPYC, Intel Xeon)."]}